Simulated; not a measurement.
{"formula": "Rb2PuS3", "space_group": "C2/m", "property": "magnetic ground state among collinear orders", "method": {"name": "r²SCAN+rVV10", "program": "dft", "known_error": "On compounds of Ce, Yb and the actinides in our tests, it told rightly whether a magnet has a net moment or is an antiferromagnet in 29 of 41, and gave moments to 30 of 43 that have no magnetic order."}, "notes": ["The moments are spins alone, and a site's is that within a sphere whose radius is about 0.4 of its atom's shortest bond.", "A label such as S1 counts that element's sites, in the structure's order.", "The values with spin–orbit coupling rest on a further run, with no atom moved and the spins started along c. All the others leave it out. A small change in an actinide's spin doesn't show that the coupling matters little.", "A partly filled 5f shell has several states in r²SCAN, and a calculation can end in one that is up to 0.1 eV per atom above the lowest, with another gap and another ranking of the magnetic orders.", "The moments on plutonium are the spins alone, without the orbital moment, which opposes the spin and is usually as large or larger. The real moments on plutonium, and their order, may be quite different, or they may vanish. With five 5f electrons plutonium's real moment is about 1 μB at most, and with six it is zero, so a larger spin here doesn't mean a larger real moment.", "r²SCAN puts the filled 5f levels of plutonium too high and the empty ones too low, so the real gap may be much wider than r²SCAN's.", "With spin–orbit coupling a gap in r²SCAN+rVV10 is usually too narrow, so it needn't be nearer the real one than the gap without."], "caution": "Some of these results are doubtful; see the notes after them.", "structure": {"cell": {"a": 7.323, "b": 12.767, "c": 7.966, "beta": 108.41}, "sites": [["Rb", "2a", 0, 0, 0], ["Rb", "2d", 0, 0.5, 0.5], ["Rb", "4g", 0, 0.3499, 0], ["Pu", "4h", 0, 0.1679, 0.5], ["S", "4i", 0.1827, 0, 0.6931], ["S", "8j", 0.2398, 0.1929, 0.2998]], "relaxed_in": "r²SCAN+rVV10", "starting_structure": "a calculated one from the Alexandria database"}, "values": {"magnetic_order": "ferromagnetic", "kind_of_order_is_decided_in_this_method": false, "net_moment_μB_per_formula_unit": 4.0, "magnetisation_T": 0.26, "site_moments_μB": {"Pu": 4.07, "S1": -0.08, "S2": -0.11}, "with_spin_orbit": {"sizes_of_spin_moments_μB": {"Pu": 3.87}, "net_spin_moment_μB_per_formula_unit": 3.86}, "without_it_on_the_same_k_points": {"sizes_of_spin_moments_μB": {"Pu": 4.07}, "net_spin_moment_μB_per_formula_unit": 4.0}, "list_of_orders": null}, "ground_state": {"method": "r²SCAN+rVV10", "program": "dft", "energy_above_hull_meV_per_atom": 0}, "notes_on_the_results": {"notes": ["The magnetic order is undecided, since the lowest states are too close to rank with confidence. One of them has opposed spins and no net moment, and the values are for another.", "This is the lowest state found from 11 collinear starts. With the full k-points, and relaxed only where that promised a gain, the best other state lies within 0.1 meV per Pu of it.", "The runs that ranked the magnetic orders may have filled the f orbitals differently, so the energies of the first, rougher runs aren't listed.", "A run with spin–orbit coupling can settle in several states, so it was started both afresh and from the saved density of a run without the coupling. The start from the density gives the values with the coupling, since it ended 9 meV per Pu atom below the fresh start, which had a gap of 0.48 eV. These starts can't rule out a still lower state. Each run that read the density was on the DFT code, and its time includes a repeat of the run that saved it."]}}